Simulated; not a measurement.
{"formula": "BaLaMnNbO6", "space_group": "P1", "property": "band gap and magnetic moments under pressure", "method": {"name": "r²SCAN+U (U = 1.7 eV on Mn), from cells of slightly less and more volume with the shape and atoms relaxed, at 0 K", "program": "dft", "known_error": "In our tests of r²SCAN on nine mostly stiff crystals without moments, the gap's dE/d ln V was on average 1.0 eV from the measured one and its dE/dP 7 meV per GPa, though a soft crystal's error per GPa can be many times that, and those tests say nothing of a magnet's slopes."}, "notes": ["The remaining notes are on the crystal's structure and ground state.", "In our tests on oxides of divalent Mn or Ni, the gap in r²SCAN with a U was mostly too narrow, by up to 1.8 eV.", "r²SCAN+U can choose the wrong magnetic order, or give one to a crystal that really has none."], "caution": "The crystal's structure or ground state is in some doubt; see the notes after the results.", "structure": {"cell": {"a": 5.767, "b": 5.76, "c": 5.759, "alpha": 90.42, "beta": 119.45, "gamma": 119.49}, "sites": [["Ba", "1a", 0, 0, 0], ["La", "1a", 0.0035, 0.5163, 0.4869], ["Mn", "1a", 0.5026, 0.2529, 0.75], ["Nb", "1a", 0.5025, 0.7498, 0.2528], ["O", "1a", 0.0226, 0.5321, 0.0577], ["O", "1a", 0.4651, 0.5467, 0.5311], ["O", "1a", 0.4629, 0.9168, 0.95], ["O", "1a", 0.4957, 0.4598, 0.0626], ["O", "1a", 0.5923, 0.0866, 0.4827], ["O", "1a", 0.984, 0.9446, 0.4821]], "relaxed_in": "r²SCAN+U (U = 1.7 eV on Mn)", "starting_structure": "a calculated one from the Alexandria database"}, "values": {"gap_slope_with_pressure_meV_per_GPa": -43.3, "gap_slope_with_log_volume_eV": 5.91, "least_direct_gap_slope_with_log_volume_eV": 6.03, "log_moment_slope_with_log_volume": 0.09, "hydrostatic_bulk_modulus_GPa": 137}, "ground_state": {"method": "r²SCAN+U", "program": "dft", "energy_above_hull_meV_per_atom": 21, "band_gap_eV": 2.5, "magnetic_order": "antiferromagnetic"}, "notes_on_the_results": {"notes": ["With 2% less and more volume (steps of 0.02 in ln V), and the shape and atoms relaxed, in the same magnetic order, the pressure changes by +2.87 and −2.60 GPa, which is a bulk modulus of 137 GPa. Each 1% of volume changes a by 0.26%, b by 0.40% and c by 0.40%, and the angles too.", "The r²SCAN+U gap changes by −119 meV when squeezed and by +118 meV when stretched, so dE/d ln V is 5.91 eV and dE/dP is −43.3 meV per GPa.", "The least direct gap changes by −132 meV when squeezed and by +109 meV when stretched, so its dE/d ln V is 6.03 eV and its dE/dP is −44.2 meV per GPa.", "The integral of the spin density's size, which is 0.49 μB per atom, changes by −0.19% when squeezed and by +0.18% when stretched, so d ln m/d ln V is 0.09.", "The remaining notes are on the crystal's structure and ground state.", "In rougher runs, whose k-points may differ, another magnetic order lies only 1.7 meV per Mn above the one that is given, and has a gap in r²SCAN+U that is about 0.4 eV narrower."]}, "run_times": {"this_property": ["r²SCAN+U relaxation in a fixed cell, 9 runs (20 atoms, 168 k-points, spin-polarised): from 1.8 min to 2.8 min (both of those: 5 steps) on 16 vCPUs (AMD EPYC), summing to 21 min.", "r²SCAN+U single point with band energies, 3 runs (20 atoms, 168 k-points, bands at 97 k-points, spin-polarised): 74 to 81 s each on 16 vCPUs (AMD EPYC), summing to 3.9 min.", "Together these used 6.7 vCPU-hours."]}}